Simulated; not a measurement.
{"formula": "RuAl2", "space_group": "Fddd", "property": "point defect", "of": {"defect": "Al vacancy"}, "method": {"name": "r²SCAN supercell at one k-point, searched from several starting structures in PBEsol, corrected for its size, and set against HSE06's band edges", "program": "VASP 6.6.1, with our DFT code for the band edges and the permittivity, and pydefect 0.10.1 for the correction", "known_error": "This sort of defect wasn't checked systematically, but donors' levels deeper than 0.1 eV were 0.4 eV from measured ones on average, and anion vacancies' 0.6 eV; formation energies were 0.5 eV off for Schottky and Frenkel pairs, nearly all in halides, and a like calculation of neutral oxygen vacancies was 0.8 eV off."}, "notes": ["Charges from +3 to −3 were calculated, in a supercell of 72 atoms whose images lie 9.9 Å apart. There, at one mean-value k-point, away from Γ, VASP relaxed ten defect structures with PBEsol, and then, with r²SCAN, the best at each charge that the defect held. A relaxation stops, often at its first step in the second functional, once it is predicted to gain under 4 meV more in the first or 8 meV in the second, and that gain is counted. One that runs out of steps may have up to 50 meV left. The size correction (after Kumagai and Oba) uses a static permittivity of 31 to 59 by axis.", "This method can miss carriers that trap themselves on low-spin Co in its oxides, so it may miss one on Ru here, and a shallow level may in truth be deep.", "The remaining notes are on the crystal's structure and ground state.", "In an intermetallic compound, boride, carbide or silicide of a transition metal, the gap in r²SCAN can be too wide as well as too narrow."], "structure": {"origin_choice": 2, "cell": {"a": 4.707, "b": 7.979, "c": 8.783}, "sites": [["Ru", "8a", 0.125, 0.125, 0.125], ["Al", "16f", 0.125, 0.454, 0.125]], "relaxed_in": "r²SCAN", "starting_structure": "a calculated one from the Materials Project"}, "values": {"host_band_gap_eV": 0.59, "stable_charges": [0, -1, -2, -3], "transition_levels": [{"charges": "0/-1", "above_valence_band_eV": 0.0, "below_conduction_band_eV": 0.59, "kind": "shallow acceptor"}, {"charges": "-1/-2", "above_valence_band_eV": 0.01, "below_conduction_band_eV": 0.58, "kind": "shallow acceptor"}, {"charges": "-2/-3", "above_valence_band_eV": 0.02, "below_conduction_band_eV": 0.57, "kind": "shallow acceptor"}], "formation_energy_with_fermi_level_at_valence_band_top_eV": {"0": 1.94, "-1": 1.94, "-2": 1.94, "-3": 1.96}, "formation_energy_with_fermi_level_in_mid_gap_eV": 1.07, "growth_for_these_energies": {"favours_the_defect": "most", "chemical_potentials_from_elements_at_0_K_eV": {"Al": -0.78}, "in_equilibrium_with": ["solid Ru₂Al₃ from the Materials Project"]}, "opposite_growth": {"chemical_potentials_from_elements_at_0_K_eV": {"Al": -0.09}, "in_equilibrium_with": ["solid Ru₄Al₁₃"], "adds_to_formation_energy_eV": 0.69}}, "ground_state": {"method": "r²SCAN", "program": "our DFT code", "energy_above_hull_meV_per_atom": 0, "magnetic_order": "none"}, "notes_on_the_results": {"notes": ["Aligned by the mean electrostatic potential, HSE06's valence-band top lies 0.25 eV below r²SCAN's, and its conduction-band bottom 0.16 eV above r²SCAN's, whose gap is 0.18 eV with the supercell's settings. Unless it is said below, a deep level stays put while those edges move, so its depth changes by that edge's shift.", "The level (0/−1) is shallow: no deeper state of its hole was found by a search that began in PBEsol, and a hydrogen-like model with a calculated band mass of 0.23 free-electron masses binds it by under 0.01 eV. The level (−1/−2) is shallow: no deeper state of its hole was found by a search that began in PBEsol, and a hydrogen-like model with a calculated band mass of 0.23 free-electron masses binds it by under 0.01 eV. The level (−2/−3) is shallow: no deeper state of its hole was found by a search that began in PBEsol, and a hydrogen-like model with a calculated band mass of 0.23 free-electron masses binds it by roughly 0.016 eV.", "At a charge of −3, its 5 nearest Ru (at first 2.57 to 2.72 Å away) move about 0.1 Å outwards, and its 5 nearest Al (at first 2.60 to 2.73 Å away) move about 0.25 Å inwards."]}, "run_times": {"this_property": ["Our DFT code, r²SCAN single point (6 atoms, 5×5×5 k-mesh): 5 s on 4 vCPUs (AMD EPYC).", "Our DFT code, HSE06 single point with band energies (6 atoms, 180 k-points, bands at 7 k-points): 73 s on 16 vCPUs (AMD EPYC).", "Our DFT code, r²SCAN single point with band energies (6 atoms, 256 k-points, bands at 4 k-points): 7 s on 4 vCPUs (AMD EPYC).", "Our DFT code, r²SCAN DFPT Γ-point phonons, permittivity and Born charges with their ground state (6 atoms, 256 k-points, further k-points of its own for the field's response): 17 s on 16 vCPUs (AMD EPYC).", "pydefect, finite-size charge corrections, 11 runs: 2 to 4 s each on 4 vCPUs, summing to 33 s.", "Its runs, timed or not, include those on the perfect crystal, and any on an element, but not those behind its hull of competing phases."]}}